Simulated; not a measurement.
{"formula": "CuInSe2", "space_group": "I-42d", "property": "the elastic constants, and the bulk, shear and Young's moduli", "method": {"name": "small strains, starting from the crystal as relaxed in revPBE", "program": "our DFT code", "run_in": "revPBE", "as_run": ["Our DFT code strained the relaxed crystal, in revPBE."], "in_general": "The cell is strained slightly along each independent direction, its atoms are relaxed, and the elastic constants are read from the stresses, in the ground state's own method and magnetic order. The moduli are Hill's means for a dense polycrystal at 0 K. They say how a perfect crystal gives at first, and nothing of when it yields or breaks. Our DFT code, VASP or ABINIT gives the forces and stresses, and our own scripts fit the constants to them. Outside our DFT code they also relax the atoms, and they correct VASP's stress for its cutoff."}, "notes": ["Our DFT code strained the relaxed crystal, in revPBE."], "structure": {"cell": {"a": 5.924, "c": 11.921}, "sites": [["Cu", "4a", 0, 0, 0], ["In", "4b", 0, 0, 0.5], ["Se", "8d", 0.2201, 0.25, 0.125]], "relaxed_in": "revPBE", "starting_structure": "a measured one from the Crystallography Open Database"}, "values": {"bulk_modulus_in_GPa": 48, "shear_modulus_in_GPa": 21, "Young's_modulus_in_GPa": 55}, "notes_on_the_results": {"notes": ["Elastic constants in GPa (atoms relaxed under strains of about 2%, x along a and y in the plane of a and b): C₁₁ = 64.7, C₁₂ = 39.4, C₁₃ = 39.5, C₃₃ = 65.6, C₄₄ = 29.5, C₆₆ = 29.4.", "A polycrystal, by Hill's mean: bulk modulus 48.0 GPa, shear modulus 21.1 GPa, Young's modulus 55.2 GPa, Poisson's ratio 0.31."]}, "run_times": {"this_calculation": ["Our DFT code, revPBE relaxation in a fixed cell for the elastic constants, 4 runs (8 atoms, 12×12×12 k-mesh): from 2.1 min (5 steps) to 12 min (7 steps) on 16 vCPUs (Intel Xeon), summing to 21 min."]}}